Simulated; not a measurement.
{"formula": "Sr3ZnPdO6", "space_group": "R-3c", "property": "point defect", "of": {"defect": "Sr on Zn's site"}, "method": {"name": "r²SCAN supercell at one k-point, searched from several starting structures in PBEsol, corrected for its size, and set against HSE06's band edges", "program": "VASP 6.6.1, with our DFT code for the band edges and the permittivity, and pydefect 0.10.1 for the correction"}, "notes": ["Charges from +2 to −2 were calculated, in a supercell of 66 atoms whose images lie 9.6 Å apart. There, at one mean-value k-point, away from Γ, VASP relaxed 18 defect structures with PBEsol, and then, with r²SCAN, the best at each charge that the defect held. A relaxation stops, often at its first step in the second functional, once it is predicted to gain under 4 meV more in the first or 8 meV in the second, and that gain is counted. One that runs out of steps may have up to 50 meV left. The size correction (after Kumagai and Oba) uses a static permittivity of 13.1 to 14.1 by axis.", "The remaining notes are on the crystal's structure and ground state.", "The gap of an oxide of Zn, Cd, In or tetravalent Sn in r²SCAN is often half the real one."], "caution": "Some of these results are doubtful; see the notes after them.", "values": {"stable_charges": null, "transition_levels": null, "formation_energy_with_fermi_level_at_valence_band_top_eV": null, "formation_energy_with_fermi_level_in_mid_gap_eV": null}, "structure": {"cell": {"a": 9.607, "c": 11.12}, "sites": [["Sr", "18e", 0.3658, 0, 0.25], ["Zn", "6a", 0, 0, 0.25], ["Pd", "6b", 0, 0, 0], ["O", "36f", 0.0211, 0.1731, 0.3871]], "relaxed_in": "r²SCAN", "starting_structure": "a guess, made by putting other elements into another crystal's structure, and relaxing or resizing it with learned potentials"}, "ground_state": {"method": "r²SCAN", "program": "our DFT code", "energy_above_hull_meV_per_atom": 0, "magnetic_order": "none"}, "notes_on_the_results": {"notes": ["The band edges are HSE06's, by our DFT code, 3.8 eV apart. Aligned by the mean electrostatic potential, HSE06's valence-band top lies 0.95 eV below r²SCAN's, and its conduction-band bottom 0.44 eV above r²SCAN's, whose gap is 2.43 eV with the supercell's settings. Unless it is said below, a deep level stays put while those edges move, so its depth changes by that edge's shift.", "The defect's levels aren't settled, since at a charge of −2 a run didn't finish or didn't settle.", "The study goes on without counting those runs of the defect, so none of the numbers below is settled. As the Fermi level rises through the gap, the defect's charge goes from +1 to 0, then −1, then −2. (+1/0) lies 0.20 eV above the valence-band top and 3.62 eV below the conduction-band bottom: its hole traps itself on a single Pd (one with 6 O neighbours). That comes from the closed shell's own orbital, counted from the band edge, which avoids the self-interaction that spreads such a carrier. This level moves with that edge, so HSE06's shift is no part of its depth. In our tests a carrier that spreads this far over its neighbours came out 0.2 to 0.3 eV too deep in a cell of the usual size. This study doesn't try the perfect crystal, which may trap a hole as deeply by itself. (0/−1) lies 3.06 eV above the valence-band top and 0.77 eV below the conduction-band bottom. (−1/−2) lies 3.34 eV above the valence-band top and 0.49 eV below the conduction-band bottom.", "At a charge of 0, it has 6 O at 2.38 Å and 2 Pd at 2.84 Å, where Zn had 6 O at 2.19 Å and 2 Pd at 2.78 Å. At a charge of −1, with one unpaired electron and 55% of the atoms' spin on one Pd, it has 6 O at 2.38 to 2.42 Å and 2 Pd at 2.82 to 2.87 Å, where Zn had 6 O at 2.19 Å and 2 Pd at 2.78 Å. At a charge of −2, with two unpaired electrons and 55% of the atoms' spin on two Pd, it has 6 O at 2.41 Å and 2 Pd at 2.83 Å, where Zn had 6 O at 2.19 Å and 2 Pd at 2.78 Å. At a charge of +1 the defect has the trapped hole. 39% of its orbital is on one Pd, with 27% in all on two O nearby. The Pd's 6 bonds to O, of 2.00 to 2.05 Å, shorten by between 0.02 and 0.06 Å.", "Formation energy, not settled: 0.52 eV with the Fermi level in mid-gap (0.31 eV at the valence-band top and −0.73 eV at the conduction-band bottom), under the conditions of growth that favour the defect most, with chemical potentials, counted from the elements at 0 K, of −4.70 eV for Sr and −2.08 eV for Zn, in equilibrium with solid Sr₄PdO₆ from the Materials Project. Under the conditions that favour it least, it costs 0.25 eV more. Where the energy is below zero, the defect would form until it had moved the Fermi level.", "At a charge of −1 the defect can capture a hole from the valence-band top, which frees 3.06 eV. Its luminescence isn't settled, since its levels aren't, so these numbers are only for information. The atoms then move, by 2.4 amu^½ Å in mass-weighted distance, and give 1.08 eV to phonons, so the emission peaks at 1.98 eV. Of that relaxation, 0.26 eV is the correction for the cell's size, mostly for the ions' polarisation beyond it. The motion and its forces are only those within the cell. By the forces that set off that motion, the phonons' mean energy is 53 meV, and so the Huang–Rhys factor is 20. That makes the band 0.56 eV wide at half its height in the cold, and 0.64 eV at 300 K. The two states' parabolas cross 0.91 eV up, which is the classical barrier to capture without light. Any error in HSE06's gap passes into these energies.", "At a charge of −2 at least one starting structure didn't settle, or rearranged the whole cell, and is left out.", "Each charge's spin was chosen at a k-point that splits degenerate levels, and in PBEsol unless another came close there, so a higher one may be the true one. An electron that might trap itself beside it wasn't sought. This Sr has its usual valence at a charge of 0, so at −2 the last electrons may be trapped on the host's atoms beside it. Only the nearest neighbours are listed, so longer bonds may be left out."], "on_the_method": {"known_error": "This sort of defect wasn't checked systematically, but donors' levels deeper than 0.1 eV were 0.4 eV from measured ones on average, and anion vacancies' 0.6 eV; formation energies were 0.5 eV off for Schottky and Frenkel pairs, nearly all in halides, and a like calculation of neutral oxygen vacancies was 0.8 eV off."}}, "run_times": {"this_property": ["Our DFT code, r²SCAN single point (22 atoms, 32 k-points): 18 s on 4 vCPUs (Intel Xeon).", "Our DFT code, HSE06 single point with band energies (22 atoms, 32 k-points, bands at 1 k-point): 82 s on 16 vCPUs (Intel Xeon).", "Our DFT code, r²SCAN single point with band energies (22 atoms, 80 k-points, bands at 4 k-points): 24 s on 4 vCPUs (Intel Xeon).", "Our DFT code, r²SCAN DFPT Γ-point phonons, permittivity and Born charges with their ground state (22 atoms, 54 k-points, further k-points of its own for the field's response): 45 s on 16 vCPUs (AMD EPYC).", "pydefect, finite-size charge corrections, 21 runs: 2 to 6 s each on 4 vCPUs, summing to 67 s.", "Its runs, timed or not, include those on the perfect crystal, and any on an element, but not those behind its hull of competing phases."]}}